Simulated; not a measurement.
{"formula": "FeSi0.233Ti0.767", "space_group": "Pm-3m", "property": "random alloy", "of": {"alloy": "FeSi1-xTix", "x": 0.767}, "method": {"name": "r²SCAN on a special quasirandom cell of 60 atoms, at 0 K and without the entropy of mixing", "program": "The DFT code, and icet 4.0 for the arrangement", "known_error": "We have no test on such alloys, and in our tests on eight alloys of two metals, the mixing energy missed the measured or fitted one by 17 meV per atom on average, and by 48 in Cu–Au."}, "notes": ["Neither end member was found to have moments, and the cell was calculated without spin.", "The distances are means over each shared site's 8 nearest atoms.", "r²SCAN puts the magnetic metals Cr, Fe and Co too low in energy beside many of their compounds, so one that has been made can seem unstable, most of all where that element is among its competing phases. In our tests, the formation energies of CoSb, Co₂P, Zr₂Co, HfCo₂, FeGe, FeSi and Cr₃Si lay about 0.1 to 0.2 eV per atom above measured ones, but those of Pt's alloys with Cr or Fe (CrPt₃, FePt, FePt₃ and Fe₃Pt) lay about as far below."], "caution": "Some of these results are doubtful; see the notes after them.", "values": {"mixing_energy_meV_per_atom": -70.5, "interaction_parameter_eV_per_shared_site": -0.788, "formation_energy_eV_per_atom": -0.308, "density_g_per_cm3": 6.82, "volume_Å3_per_atom": 12.06, "volume_above_vegards_law_percent": 0.1, "mean_nearest_neighbour_distances_Å": {"Fe–Si": 2.48, "Fe–Ti": 2.51}}, "structure": {"cell": {"a": 2.89}, "sites": [["Fe", "1a", 0, 0, 0], [{"Si": 0.233, "Ti": 0.767}, "1b", 0.5, 0.5, 0.5]], "relaxed_in": "r²SCAN", "starting_structure": "one between the relaxed FeSi and TiFe, both begun in the structure of FeSi, which is a calculated one from the Materials Cloud three-dimensional crystals database, as copied in the data set Massive Atomic Diversity"}, "ground_state": {"method": "r²SCAN", "program": "dft", "energy_above_hull_meV_per_atom": 100}, "notes_on_the_results": {"notes": ["Those differ slightly, which adds to the error of any difference between the runs, and can by itself fail a check.", "Among measured and predicted phases the hull is of Ti2Fe3Si (P6_3/mmc) and TiFe (Pm-3m), and lies 171 meV per atom below the end members in this structure, from which the mixing energy is taken.", "The mixing energy takes the end members on the cell's own k-points, and would be −70.2 meV per atom with them on their usual meshes. In our tests on small cells of metals, the k-points left errors of up to 4 meV per atom in the mixing energy.", "The structure is the supercell's average, in FeSi's symmetry, and the atoms lie up to 0.09 Å from its sites. A learned potential took the relaxation's first steps, and DFT finished it.", "The formation energy is relative to ferromagnetic bcc Fe, diamond Si and ω-Ti (lower in r²SCAN than its usual form)."]}, "run_times": {"this_property": ["r²SCAN single point, 17 runs: from 2 s (2 atoms, 2,662 k-points, light settings) to 11 s (4 atoms, 1,728 k-points, spin-polarised, light settings) on 4 vCPUs (AMD EPYC), summing to 82 s.", "r²SCAN relaxation, 4 runs: from 4 s (2 atoms, 4,394 k-points, 6 steps) to 9 s (4 atoms, 9×9×9 k-mesh, spin-polarised, 7 steps) on 4 vCPUs (AMD EPYC), summing to 29 s.", "r²SCAN single point with band energies, 4 runs (2 atoms, 2,000 k-points): from 2 s (bands at 9 k-points) to 6 s (bands at 338 k-points) on 4 vCPUs (AMD EPYC), summing to 17 s.", "The learned potential PET-OMat, first guess at the structure, which DFT may not use (2 atoms): 10 s on 4 vCPUs (AMD EPYC).", "r²SCAN single point, 17 runs: from 3 s (2 atoms, 2,000 k-points, light settings) to 38 s (2 atoms, 4,320 k-points) on 4 vCPUs (Intel Xeon), summing to 3.5 min.", "r²SCAN single point (60 atoms, 144 k-points): 5.7 min on 16 vCPUs (Intel Xeon).", "r²SCAN relaxation, 11 runs (2 atoms): from 4 s (1,372 k-points, 2 steps) to 28 s (8,788 k-points, spin-polarised, 8 steps) on 4 vCPUs (Intel Xeon), summing to 2.6 min.", "r²SCAN relaxation (60 atoms, 60 k-points, 4 steps): 4.9 min on 16 vCPUs (Intel Xeon).", "r²SCAN single point, 4 runs (2 atoms, spin-polarised): from 4 s (256 k-points) to 6 s (2,048 k-points, light settings) on 4 vCPUs (Intel Xeon), summing to 20 s.", "r²SCAN single point with band energies (2 atoms, 13×13×13 k-mesh, bands at 288 k-points): 5 s on 4 vCPUs (Intel Xeon).", "The learned potential PET-MAD, relaxations of the shaken end members, with the choice of their supercell (60 atoms): 31 s on 4 vCPUs (AMD EPYC).", "icet and the learned potential PET-MAD, search for a special quasirandom structure, and its relaxation to start DFT from (60 atoms): 29 s on 4 vCPUs (AMD EPYC).", "Together these used 3.5 vCPU-hours.", "Its runs, timed or not, include those on its pure end members."]}}